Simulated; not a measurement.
{"formula": "PrPtSb", "space_group": "P6_3mc", "property": "Mössbauer parameters", "of": {"nucleus": "121Sb"}, "method": {"name": "r²SCAN", "program": "our DFT code", "known_error": "In our tests its isomer shifts missed 16 measured ones by 0.5 mm/s on average, and its quadrupole couplings missed 83 measured ones of various elements, three of them Sb's, by 10% in the median."}, "notes": ["The parameters are for atoms at rest. Velocities are for the γ ray of 37.13 keV. The coupling is eQVzz, for the ground level's tabulated quadrupole moment Q of −543 mb (Stone, IAEA, INDC(NDS)-0833, 2021).", "The isomer shift is against InSb, from the density at the nucleus by a straight line that is fitted to the measured shifts of 16 sites. In our tests that line put InSb itself at +0.47 mm/s, and not at zero. How well it ranks similar crystals hasn't been tested. Any hyperfine field from the 4f moments of Pr is left out.", "Spin–orbit coupling is left out, which can move the gradients at and beside Pt and Sb. In our tests it moved some heavy elements' by next to nothing, and Bi's in Bi₂Se₃ by over half.", "The remaining notes are on the crystal's structure and ground state.", "A real form can lie above another if it is made at high pressure or temperature. DFT can also misrank two forms, as r²SCAN puts rutile above anatase, and hcp Co above bcc.", "Pr is calculated as trivalent, with its 4f electrons held in the core, so their moment and levels are left out. Its PAW file is pslibrary's, regenerated with an added f projector that was set by agreement with VASP.", "The ground state's values with spin–orbit coupling are our DFT code's without it, plus the changes that VASP finds in r²SCAN, since our DFT code can't add it with our PAW files that hold 4f electrons in the core."], "structure": {"cell": {"a": 4.549, "c": 8.32}, "sites": [["Pr", "2a", 0, 0, 0], ["Pt", "2b", "1/3", "2/3", 0.2167], ["Sb", "2b", "1/3", "2/3", 0.7588]], "relaxed_in": "r²SCAN", "starting_structure": "a calculated one from the Materials Project"}, "values": {"sites": {"Sb": {"isomer_shift_mm_per_s": 2.02, "quadrupole_coupling_mm_per_s": 3.23, "Vzz_1e21_V_per_m2": -7.36, "asymmetry": 0, "Vzz_axis": "along c"}}}, "ground_state": {"method": "r²SCAN", "program": "our DFT code", "energy_above_hull_meV_per_atom": 11, "magnetic_order_without_4f_moments": "none"}, "notes_on_the_results": {"notes": ["By Löwdin's projections, Sb's valence shell holds 1.53 s and 3.76 p electrons, of which the p orbital along the axis of Vzz holds 1.33 electrons, and the two across it 1.22 each on average. These counts move charge from anions to cations, so they compare only between sites with like neighbours, and to about 0.03 electron. In our tests an imbalance of under 0.2 electron followed the gradient poorly. In a few test crystals an s electron was worth about −19 mm/s of shift, and a p electron +1.", "The remaining notes are on the crystal's structure and ground state.", "The crystal lies 11 meV per atom above another structure of this formula, one built by analogy with a form of GdPtSb, in space group F-43m."]}, "run_times": {"this_property": ["Our DFT code, r²SCAN single point with electric field gradients (6 atoms, 3,240 k-points): 15 s on 16 vCPUs (AMD EPYC).", "Our DFT code, r²SCAN single point with electric field gradients (6 atoms, 1,568 k-points): 27 s on 4 vCPUs (AMD EPYC).", "Our DFT code, r²SCAN single point (6 atoms, 726 k-points): 24 s on 4 vCPUs (AMD EPYC).", "Together these used 7.4 vCPU-minutes."]}}